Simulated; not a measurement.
{"material": "amorphous MgAl₂O₄", "defect": "electrons trapped by the film itself, singly and as a closed-shell pair", "method": "These results are calculated by density functional theory, in the hybrid HSE06 unless a key names another functional. The film is modelled by 6 periodic cells, with no surface, which were chosen from 8 for a low energy and a wide gap. First the learned potential PET-MAD-S 1.6 quenched them from the melt at about 60 K/ps, with springs to keep hot anions from pairing. r²SCAN then aged each by keeping whichever of over 100 local disturbances lowered it, and r²SCAN+rVV10 relaxed it to zero stress. Plain r²SCAN then relaxed its atoms once more. Each site is one cell, with the deepest trap that was found in it at each charge. A pair can lie elsewhere than a single carrier, or switch several bonds, so U needn't be one trap's. Our plane-wave PAW DFT code relaxed each charge at fixed volume and spin, first in r²SCAN (500 eV) from distorted starts and from the neighbouring charges' structures, and then in HSE06 (450 eV) from the best of those, at the k-point (¼, ¼, ¼), with Γ too for the band edges. Spin–orbit coupling and zero-point motion are left out. Charged cells have Kumagai and Oba's correction, and vertical levels that of Gake et al., both in our own code, with the film's dielectric constants from perturbation theory in r²SCAN, at Γ in one to three of its cells.", "known_error": "In our tests, mostly on vacancies, H and main-group guests in oxides and nitrides, a site's thermodynamic level in HSE06 moved by 0.05 eV in VASP at the same structures (root mean square), by 0.2 in a cell four times as large, and by 0.2 with 60% more starts, which moved a mean of six sites by 0.1. Most hardly moved, and a few by 1 eV or more. Those starts moved HSE06's vertical levels by 0.4 eV, and formation energies in both HSE06 and r²SCAN by 0.2, apart from two sites in Si₃N₄. Where we compared them, HSE06's gaps of such cells lay from about 1.5 eV under measured ones (SiO₂ and AlN) to about 1 over (Nb₂O₅), so whether a level near an edge is in a real film's gap isn't settled.", "check_against_measurements": "In HSE06, eleven vertical levels in amorphous oxides were 0.9 eV from measured absorption, photoemission and detrapping energies (root mean square), which misses our bar of 0.6, though an absorption also has the attraction that these leave out. The error in a change was 1.2 eV, against 2.1 for predicting none. HSE06's thermodynamic levels in two silicate glasses failed against redox potentials in melts: under 80% of pairs were in order, and changes were worse than predicting none. A melt compensates each charge and these cells don't, and the errors follow the defect's charge, by about 1 eV for each unit.", "definitions": "A level is the Fermi level at which two relaxed charges are equal in energy, whatever barrier lies between them. A vertical level keeps the atoms of its first charge, and has no attraction between electron and hole. Each method's edges are its own highest filled and lowest empty levels of the same cell with nothing added. They can be tail states, and they and the film's own traps can lie on the miscoordinated atoms that a fast quench leaves. U is the level at which a charge gains an electron less that at which it loses one. A carrier counts as spread if under about half of it lies in a sphere of 15 atoms' volume. So small a cell can't hold a shallow, hydrogen-like state. A state with no unpaired electron is spin-restricted. Each method has its own state of each charge, which is the lowest that it found, except that one with a spread carrier has to be 0.7 eV lower to count. Charges that weren't tried can be lower, as the film itself can trap further carriers. A bond is any contact within 0.45 Å of the covalent radii's sum that no third atom bridges at over 80°. An atom's spin or share is that in its Voronoi cell.", "charges_tried": ["0", "−1", "−2"], "site": "4 of 6", "the_host_cells_atoms_by_number_of_bonds_in_r2scan": {"Al": {"4": 17, "5": 12, "6": 1}, "Mg": {"4": 2, "5": 10, "6": 3}, "O": {"3": 31, "4": 28, "5": 1}}, "structure_before_relaxing_made_from_the_r2scan_host": {"lattice_angstrom": [[10.444, 0.222, -0.094], [0.224, 10.214, -0.147], [-0.093, -0.145, 10.696]], "positions_angstrom": {"Al1": [1.56, 7.45, 5.1], "Al2": [9.04, 6.85, 1.68], "Al3": [9.81, 1.46, 1.77], "Al4": [3.2, 3.42, 0.84], "Al5": [8.44, 3.86, 2.87], "Al6": [8.09, 1.88, 8.45], "Al7": [9.81, 1.36, 4.62], "Al8": [7.35, 6.23, 4.12], "Al9": [9.14, 6.56, 6.67], "Al10": [1.12, 4.91, 5.64], "Al11": [6.88, 1.6, 2.47], "Al12": [9.56, 4.02, 7.74], "Al13": [4.34, 8.57, 5.95], "Al14": [4.89, 1.39, 5.29], "Al15": [9.99, 6.61, 9.59], "Al16": [1.63, 2.19, 6.66], "Al17": [5.8, 3.65, 0.7], "Al18": [0.41, 9.26, 9.66], "Al19": [5.21, 4.76, 3.37], "Al20": [2.48, 5.48, 3.13], "Al21": [4.63, 5.59, 9.39], "Al22": [2.87, 0.14, 8.32], "Al23": [5.43, 0.89, 10.17], "Al24": [9.54, 8.55, 4.09], "Al25": [2.09, 7.3, 8.08], "Al26": [6.61, 6.91, 7.16], "Al27": [8.11, 9.04, 8.88], "Al28": [4.19, 0.54, 2.51], "Al29": [6.11, 6.61, 1.08], "Al30": [0.45, 1.93, 9.69], "Mg31": [7.06, 9.34, 1.25], "Mg32": [1.3, 8.36, 2.09], "Mg33": [10.09, 9.68, 6.64], "Mg34": [7.19, 3.07, 5.45], "Mg35": [5.02, 8.3, 9.54], "Mg36": [2.17, 4.36, 9.06], "Mg37": [2.09, 2.47, 3.36], "Mg38": [4.05, 5.4, 6.24], "Mg39": [6.93, 9.64, 4.4], "Mg40": [0.44, 4.18, 1.06], "Mg41": [4.25, 7.99, 2.67], "Mg42": [4.82, 2.73, 8.03], "Mg43": [2.34, 0.21, 0.55], "Mg44": [2.3, 10.03, 4.06], "Mg45": [2.82, 6.97, 0.18], "O46": [9.09, 5.72, 8.35], "O47": [3.42, 5.05, -0.1], "O48": [1.19, 6.08, 9.14], "O49": [3.03, 9.58, 2.22], "O50": [10.14, 7.71, 5.7], "O51": [7.15, 3.19, 1.75], "O52": [6.05, 5.21, 0.01], "O53": [2.13, 6.29, 6.5], "O54": [0.07, 0.75, 0.32], "O55": [0.87, 3.11, 7.97], "O56": [8.77, 2.72, 4.21], "O57": [1.8, 3.33, 5.32], "O58": [7.84, 7.93, 4.11], "O59": [1.18, 5.92, 4.21], "O60": [5.8, 6.38, 2.85], "O61": [5.37, 2.8, 6.18], "O62": [1.35, 0.5, 9.12], "O63": [10.02, 5.01, 6.24], "O64": [6.7, 9.49, 9.87], "O65": [6.29, 1.48, 4.11], "O66": [3.06, 1.74, 1.6], "O67": [0.76, 8.47, 8.05], "O68": [2.63, 6.87, 2.15], "O69": [5.97, 6.66, 8.73], "O70": [1.65, 8.66, 0.1], "O71": [5.64, 9.43, 2.85], "O72": [3.16, 1.57, 7.33], "O73": [8.26, 0.61, 2.05], "O74": [6.42, 1.73, 8.91], "O75": [8.63, 5.62, 2.92], "O76": [0.89, 8.78, 4.16], "O77": [5.43, 9.94, 5.75], "O78": [9.87, 8.18, 2.36], "O79": [3.94, -0.04, 9.73], "O80": [4.83, 7.7, 0.66], "O81": [3.22, 8.86, 7.28], "O82": [6.76, 4.44, 4.1], "O83": [4.64, 3.85, 2.01], "O84": [7.59, 6.01, 5.95], "O85": [9.02, 10.15, 4.85], "O86": [0.5, 1.07, 3.29], "O87": [0.56, 0.92, 6.05], "O88": [10.03, 6.04, 0.49], "O89": [8.81, 0.24, 8.41], "O90": [9.7, 3.21, 1.79], "O91": [2.01, 4.08, 2.23], "O92": [7.96, 8.05, 7.43], "O93": [8.31, 2.92, 7.04], "O94": [5.66, 0.99, 1.31], "O95": [7.58, 7.48, 1.01], "O96": [4.03, 4.53, 8.05], "O97": [3.52, 1.23, 4.17], "O98": [3.22, 8.22, 4.66], "O99": [5.18, 7.06, 6.16], "O100": [3.52, 7.06, 9.07], "O101": [1.53, 3.05, 10.5], "O102": [9.43, 8.31, 9.82], "O103": [4.6, 2.6, 10.32], "O104": [3.79, 5.1, 4.29], "O105": [9.31, 2.89, 9.31]}}, "gap_in_hse06_ev": 5.07, "gap_in_r2scan_ev": 3.99, "levels": [{"charges": "0/−1", "above_valence_edge_in_hse06_ev": 5.35, "below_conduction_edge_in_hse06_ev": -0.28, "above_valence_edge_in_r2scan_ev": 4.45, "notes_on_hse06": ["Here it lies above the conduction edge, so charge −1 is at best metastable."]}, {"charges": "−1/−2", "above_valence_edge_in_hse06_ev": 4.93, "below_conduction_edge_in_hse06_ev": 0.14, "above_valence_edge_in_r2scan_ev": 4.16, "notes_on_hse06": ["Here neither charge is the lowest anywhere in the gap."]}, {"charges": "0/−2", "above_valence_edge_in_hse06_ev": 5.14, "below_conduction_edge_in_hse06_ev": -0.07, "above_valence_edge_in_r2scan_ev": 4.3, "notes_on_hse06": ["Here it lies above the conduction edge, so charge −2 is at best metastable."]}], "vertical_levels": [{"from_charge": "−1", "to_charge": "0", "above_valence_edge_in_hse06_ev": 3.5, "below_conduction_edge_in_hse06_ev": 1.57}, {"from_charge": "−2", "to_charge": "−1", "above_valence_edge_in_hse06_ev": 2.74, "below_conduction_edge_in_hse06_ev": 2.33}], "u_by_charge_in_hse06_ev": {"−1": -0.43}, "gained_by_the_glass_itself_in_hse06_ev": 0.19, "gained_by_the_glass_itself_in_r2scan_ev": 0.24, "states_in_hse06": [{"charge": "0", "unpaired_electrons": 0, "lowest_of_the_charges_tried_at_fermi_levels": "throughout the gap", "unpaired_electrons_tried_in_either_method": [0], "starts": {"HSE06": 1, "r²SCAN": 5}, "largest_force_ev_per_angstrom": 0.016, "relaxed_positions_of_atoms_that_moved_over_0.15_angstrom": {"Al6": [8.01, 1.78, 8.34], "Al9": [9.39, 6.34, 6.54], "Al10": [1.35, 4.88, 5.66], "Al12": [9.57, 3.88, 7.68], "Al21": [4.55, 5.24, 9.23], "Al25": [2.27, 7.29, 8.08], "Al26": [6.52, 6.59, 7.21], "Al27": [7.96, 9.05, 9.02], "Mg31": [7.07, 9.39, 1.4], "Mg35": [5.15, 8.38, 9.49], "Mg36": [2.0, 4.31, 9.1], "Mg38": [4.5, 4.9, 6.31], "Mg45": [2.98, 6.95, 0.16], "O46": [9.25, 5.69, 8.24], "O51": [7.11, 3.33, 1.88], "O63": [10.17, 4.83, 6.15], "O64": [6.79, 9.71, 10.17], "O67": [0.92, 8.51, 8.03], "O69": [5.86, 5.18, 7.97], "O72": [3.18, 1.41, 7.23], "O81": [3.41, 8.77, 7.41], "O82": [6.6, 4.64, 4.37], "O84": [7.76, 6.28, 5.99], "O89": [8.61, 0.09, 8.21], "O92": [6.82, 7.94, 8.28], "O94": [5.62, 1.16, 1.44], "O96": [3.58, 4.24, 8.01], "O99": [5.24, 6.96, 6.07], "O100": [3.81, 6.9, 9.01], "O102": [9.45, 8.29, 9.67], "O105": [9.24, 2.75, 9.22]}}, {"charge": "−1", "unpaired_electrons": 1, "carriers": "bound", "correction_included_in_hse06_ev": 0.21, "atoms_with_most_spin": [{"atom": "Al9", "spin": 0.36, "bonds": "O at 1.76, O at 1.81, O at 1.84, O at 1.97 Å"}], "other_minima": [{"uncorrected_energy_over_this_in_hse06_ev": 0.07, "unpaired_electrons": 1}], "unpaired_electrons_tried_in_either_method": [1], "starts": {"HSE06": 6, "r²SCAN": 27}, "largest_force_ev_per_angstrom": 0.043, "relaxed_positions_of_atoms_that_moved_over_0.15_angstrom": {"Al6": [7.99, 1.74, 8.33], "Al9": [9.34, 6.52, 6.72], "Al21": [4.51, 5.22, 9.22], "Al25": [2.24, 7.27, 8.06], "Al26": [6.5, 6.55, 7.21], "Al27": [7.96, 8.96, 8.96], "Mg36": [1.94, 4.3, 9.09], "Mg38": [4.4, 4.95, 6.31], "Mg45": [2.98, 6.95, 0.16], "O46": [9.09, 5.53, 8.41], "O51": [7.11, 3.31, 1.85], "O55": [0.78, 2.95, 8.01], "O61": [5.23, 2.88, 6.13], "O64": [6.81, 9.7, 10.13], "O67": [0.94, 8.54, 8.04], "O69": [5.79, 5.15, 7.94], "O72": [3.16, 1.42, 7.24], "O74": [6.32, 1.67, 8.79], "O81": [3.43, 8.77, 7.42], "O82": [6.68, 4.59, 4.27], "O84": [7.76, 6.24, 5.99], "O89": [8.58, 0.06, 8.2], "O92": [6.7, 7.89, 8.32], "O94": [5.62, 1.16, 1.4], "O96": [3.52, 4.22, 8.0], "O99": [5.23, 6.94, 6.05], "O100": [3.76, 6.87, 9.01], "O105": [9.2, 2.68, 9.25]}}, {"charge": "−2", "unpaired_electrons": 0, "carriers": "bound", "correction_included_in_hse06_ev": 0.74, "shortest_new_or_shortened_unbridged_contacts_between_the_films_cations": ["Al9–Al15 at 2.67 Å"], "trapped_pairs": [{"what": "a pair of electrons", "mainly_on": [{"atom": "Al9", "share": 0.35, "bonds": "O at 1.78, O at 1.83, O at 1.83, Al at 2.67 Å"}, {"atom": "Al15", "share": 0.19, "bonds": "O at 1.82, O at 1.84, O at 1.87, O at 1.96, Al at 2.67 Å"}]}], "unpaired_electrons_tried_in_either_method": [0], "starts": {"HSE06": 1, "r²SCAN": 64}, "largest_force_ev_per_angstrom": 0.026, "relaxed_positions_of_atoms_that_moved_over_0.15_angstrom": {"Al4": [3.01, 3.47, 0.94], "Al5": [8.57, 3.91, 2.77], "Al6": [8.04, 1.48, 8.14], "Al9": [9.35, 6.57, 6.83], "Al11": [6.86, 1.73, 2.57], "Al12": [9.65, 3.65, 7.83], "Al13": [4.46, 8.4, 6.01], "Al14": [4.69, 1.34, 5.51], "Al15": [9.99, 6.5, 9.42], "Al16": [1.69, 2.05, 6.56], "Al17": [5.77, 3.78, 0.79], "Al18": [0.57, 9.08, 9.69], "Al21": [4.49, 5.19, 9.28], "Al22": [3.06, 0.07, 8.29], "Al23": [5.59, 0.96, 10.15], "Al25": [2.29, 7.27, 8.08], "Al26": [6.52, 6.45, 7.28], "Al27": [8.0, 8.85, 8.97], "Al30": [0.55, 1.72, 9.64], "Mg31": [7.13, 9.44, 1.35], "Mg36": [1.87, 4.29, 9.05], "Mg38": [4.33, 4.9, 6.28], "Mg40": [0.13, 4.22, 0.56], "Mg42": [5.22, 3.0, 8.1], "O46": [9.85, 4.68, 9.24], "O47": [3.33, 4.92, -0.11], "O48": [1.34, 6.23, 9.22], "O51": [7.08, 3.38, 1.92], "O52": [5.95, 5.35, 0.03], "O54": [0.19, 0.59, 0.35], "O55": [0.92, 2.73, 7.97], "O61": [5.23, 2.88, 6.16], "O62": [1.6, 0.39, 9.21], "O63": [10.15, 4.95, 6.54], "O64": [6.91, 9.71, 10.12], "O67": [0.98, 8.54, 8.01], "O69": [5.87, 5.0, 8.05], "O70": [1.84, 8.59, 0.12], "O72": [3.21, 1.23, 6.96], "O73": [8.24, 0.75, 2.09], "O74": [6.39, 1.52, 8.62], "O79": [4.11, 0.02, 9.71], "O81": [3.49, 8.7, 7.45], "O82": [6.55, 4.65, 4.38], "O84": [7.79, 6.22, 6.05], "O88": [10.1, 6.28, 0.55], "O89": [8.47, -0.21, 7.93], "O90": [9.65, 3.21, 1.59], "O91": [1.85, 4.08, 2.23], "O92": [6.69, 7.8, 8.38], "O93": [8.34, 2.76, 6.93], "O94": [5.65, 1.17, 1.39], "O96": [3.54, 4.2, 8.02], "O99": [5.21, 6.83, 6.14], "O100": [3.83, 6.84, 9.02], "O103": [4.96, 2.71, 10.21], "O105": [9.32, 2.16, 9.12]}}]}